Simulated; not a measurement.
{"formula": "NaUCl6", "space_group": "C2/m", "property": "Bader charges", "method": {"name": "r²SCAN+rVV10, with Bader's analysis of the density", "program": "our DFT code", "known_error": "In our tests on over 100 crystals, our DFT code's and VASP's mean charges of an element differed by 0.01 e in the median, and by about 0.3 e at most, in perchlorates, where our DFT code's match a calculation with all the electrons."}, "notes": ["A Bader charge is not an oxidation state: in a salt it's usually smaller, and in an alloy it also counts how the atoms share the space.", "Our own script averages the atoms' charges, and gives any maximum of the density on a bond between two like atoms of a non-metal or metalloid to those atoms.", "The values leave out spin–orbit coupling.", "The remaining notes are on the crystal's structure and ground state.", "A partly filled 5f shell has several states in r²SCAN, and a calculation can end in one that is up to 0.1 eV per atom above the lowest, with another gap and another ranking of the magnetic orders. In our tests against measurement, r²SCAN bound uranium's fluorides and chlorides too strongly, by 0.06 to 0.24 eV per atom, and most at its highest valences.", "The ground state's moments on uranium are the spins alone, without the orbital moments that spin–orbit coupling brings. The real moments on uranium, and their order, may be quite different, or they may vanish.", "r²SCAN puts the filled 5f levels of uranium too high and the empty ones too low, so the real gap may be much wider than r²SCAN's, as it was by 1.5 to 2 eV in our tests of three dioxides.", "With spin–orbit coupling a gap in r²SCAN+rVV10 is usually too narrow, so it needn't be nearer the real one than the gap without.", "r²SCAN+rVV10 can choose the wrong magnetic order, or give one to a crystal that really has none."], "caution": "The crystal's structure or ground state is in some doubt; see the notes after the results.", "structure": {"cell": {"a": 6.677, "b": 10.867, "c": 6.531, "beta": 106.51}, "sites": [["Na", "2a", 0, 0, 0], ["U", "2d", 0, 0.5, 0.5], ["Cl", "4i", 0.2483, 0, 0.7237], ["Cl", "8j", 0.2174, 0.3371, 0.7407]], "relaxed_in": "r²SCAN+rVV10", "starting_structure": "a calculated one from the Open Quantum Materials Database"}, "values": {"mean_charges_e": {"Na": 0.89, "U": 2.51, "Cl": -0.57}, "mean_basin_volumes_Å3": {"Na": 9.3, "U": 17.2, "Cl": 33.1}}, "ground_state": {"method": "r²SCAN+rVV10", "program": "our DFT code", "energy_above_hull_meV_per_atom": 0, "magnetic_order": "ferromagnetic", "kind_of_order_is_decided_in_this_method": false}, "notes_on_the_results": {"notes": ["The remaining notes are on the crystal's structure and ground state.", "The magnetic order is undecided, since the lowest states are too close to rank with confidence.", "The gap depends on the order: in r²SCAN+rVV10 and on the same k-points, another state, with opposed spins and no net moment, has a gap that is 0.10 eV wider."]}, "run_times": {"this_property": ["Our DFT code, r²SCAN+rVV10 single point with Bader charges (8 atoms, 192 k-points, spin-polarised): 32 s on 16 vCPUs (Intel Xeon)."]}}